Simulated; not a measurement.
{"formula": "MoMnIr6", "space_group": "P4/mmm", "property": "optical response and colour of a metal", "method": {"name": "r²SCAN", "program": "dft", "known_error": "In our tests on 21 metals, its reflectance near 633 nm missed the measured one by 4 percentage points in the median, but by 19 to 28 in copper, TiN and AuAl₂, and in an earlier test by 38 in VN."}, "notes": ["The spectrum is that of independent particles, without local fields or spin–orbit coupling. The free electrons' damping isn't calculated, but taken as 0.1 eV. The transitions between bands are smeared by 0.1 eV, and their lifetimes, which would smooth peaks and dips, are left out.", "A reflectance is a flat surface's at normal incidence, and the colour is that of its mirror reflection in daylight. They and ε are means over polarisations. The film is free-standing and has that mean ε, and the sunlight is AM1.5G. The sphere is far smaller than the wavelength, and a value for a range is a mean over photon energy.", "These are the figures of the magnetic order that is given, and can change much with that order. The plasma energy and colour can be far off if the moments are false.", "The lowest plasmon is taken as the first energy at which ε₁ rises through zero with an ε₂ under 2, or under 5 if that zero is sharp.", "The remaining notes are on the crystal's structure and ground state.", "r²SCAN can give a metal moments that are too large, or that the real one lacks, and can choose the wrong order."], "structure": {"cell": {"a": 5.439, "c": 3.845}, "sites": [["Mo", "1a", 0, 0, 0], ["Mn", "1c", 0.5, 0.5, 0], ["Ir", "2f", 0, 0.5, 0], ["Ir", "4k", 0.2479, 0.2479, 0.5]], "relaxed_in": "r²SCAN", "starting_structure": "a calculated one from the Alexandria database"}, "values": {"unscreened_plasma_energy_of_free_electrons_eV": 5.43, "least_unscreened_plasma_energy_over_polarisations_eV": 4.77, "polarisation_of_plasmon_and_onset": "across c", "lowest_plasmon_eV": null, "interband_onset_eV": null, "reflectance_percent": {"450 nm": 68, "550 nm": 68, "633 nm": 68, "650 nm": 68}, "permittivity_at_633_nm": {"ε1": -3.2, "ε2": 52}, "interband_ε2": {"0.5 eV": 94, "0.75 eV": 63, "1 eV": 54, "1.25 eV": 50, "1.5 eV": 52, "2 eV": 50, "3 eV": 29, "5 eV": 8.6}, "plasmonic_quality_−ε1/ε2_at_633_nm": 0.06, "colour_CIELAB": {"L*": 86, "a*": 0, "b*": 0, "C*": 0}, "sunlight_absorbed_by_an_opaque_piece_percent": 31, "daylight_through_a_10_nm_film_percent": 7, "width_of_hyperbolic_range_eV": 0.0, "absorption_of_a_small_sphere_in_water_um2_per_um3": {"400 to 700 nm": 6.6, "700 to 1350 nm": 2.6}, "mean_interband_ε2_from_800_to_2500_nm": 59}, "ground_state": {"method": "r²SCAN", "program": "dft", "energy_above_hull_meV_per_atom": 0, "magnetic_order": "ferromagnetic"}, "notes_on_the_results": {"notes": ["The free electrons' plasma energy is 5.43 eV (5.7 across c and 4.8 along c). The plasmon is given for light polarised across c, where the crystal conducts best. That polarisation's ε₁ first rises through zero at 1.28 eV, but with an ε₂ of 49 that is too damped to count as a plasmon. That polarisation has no plasmon up to 24 eV.", "For light polarised across c, the ε₂ of the transitions between bands is already over 1 at 0.3 eV, the lowest energy that is looked at, so no onset is given.", "At 633 nm, depending on the polarisation, it reflects 68% across c and 70% along c, a contrast of 3 points by the unrounded values.", "The absorption of a small sphere of it in water has no strong, clear peak between 0.5 and 5 eV, but rises to 45 μm² per μm³ by 5 eV. The sphere's plasmon needs ε₁ near −3.5 and a small ε₂.", "From 0.84 eV to 1.27 eV, ε₁ is negative for one polarisation and positive for another. But to count as hyperbolic it has to be larger in size than ε₂ in both, and no such range is 0.05 eV wide. Within that stretch it comes nearest at 0.94 eV, where ε is −10 + 59i across c and 9.3 + 52i along c."]}, "run_times": {"this_property": ["r²SCAN single point with independent-particle optics (8 atoms, 896 k-points, 448-point k-mesh for the optics, 147 bands, k·p interpolation between the k-points, spin-polarised): 3.9 min on 4 vCPUs (AMD EPYC)."]}}